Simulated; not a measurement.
{"formula": "C12H12AlCl2N", "space_group": "P2_1", "property": "band gap under pressure", "method": {"name": "r²SCAN+rVV10, from cells of slightly less and more volume with the shape and atoms relaxed, at 0 K", "program": "dft", "known_error": "In our tests of r²SCAN on nine mostly stiff crystals without moments, the gap's dE/d ln V was on average 1.0 eV from the measured one and its dE/dP 7 meV per GPa, though a soft crystal's error per GPa can be many times that."}, "notes": ["Its molecules, chains or layers are only weakly bound to one another, so the modulus, and any slope per GPa, is rough.", "The remaining notes are on the crystal's structure and ground state.", "In a crystal of molecules, the gap in r²SCAN+rVV10 was typically 35 to 45% narrower than by G₀W₀ in our tests."], "caution": "Some of these results are doubtful; see the notes after them.", "values": {"gap_slope_with_pressure_meV_per_GPa": -67.0, "gap_slope_with_log_volume_eV": 0.71, "least_direct_gap_slope_with_log_volume_eV": 0.62, "hydrostatic_bulk_modulus_GPa": 10.7}, "structure": {"cell": {"a": 6.241, "b": 10.619, "c": 9.571, "beta": 105.22}, "sites": [["N", "2a", 0.1131, 0.0016, 0.2646], ["H", "2a", 0.0872, 0.4933, 0.5889], ["H", "2a", 0.1371, 0.8029, 0.2415], ["H", "2a", 0.1655, 0.4278, 0.2266], ["H", "2a", 0.1126, 0.0672, 0.7112], ["H", "2a", 0.1698, 0.3948, 0.9734], ["H", "2a", 0.2044, 0.5782, 0.7507], ["H", "2a", 0.1958, 0.41, 0.7526], ["H", "2a", 0.2443, 0.861, 0.4209], ["H", "2a", 0.3965, 0.8845, 0.2901], ["H", "2a", 0.3184, 0.8369, 1.0095], ["H", "2a", 0.3579, 0.8265, 0.762], ["H", "2a", 0.4378, 0.2104, 0.7935], ["Al", "2a", 0.3028, 0.1435, 0.3689], ["C", "2a", 0.0477, 0.4786, 0.1425], ["C", "2a", 0.0516, 0.4605, 0.9974], ["C", "2a", 0.1089, 0.4954, 0.7054], ["C", "2a", 0.0962, 0.0246, 0.1103], ["C", "2a", 0.1068, 0.0562, 0.8229], ["C", "2a", 0.2307, 0.8789, 0.307], ["C", "2a", 0.2494, 0.1119, 0.0793], ["C", "2a", 0.2592, 0.124, 0.9324], ["C", "2a", 0.3863, 0.1855, 0.1926], ["C", "2a", 0.4223, 0.205, 0.9037], ["C", "2a", 0.4425, 0.7746, 0.9867], ["C", "2a", 0.4644, 0.7671, 0.8438], ["Cl", "2a", 0.0866, 0.2651, 0.4466], ["Cl", "2a", 0.4546, 0.5705, 0.4483]], "relaxed_in": "r²SCAN+rVV10", "starting_structure": "a measured one from the Crystallography Open Database"}, "ground_state": {"method": "r²SCAN+rVV10", "program": "dft", "energy_above_hull_meV_per_atom": 177, "band_gap_eV": 3.26, "magnetic_order": "none"}, "notes_on_the_results": {"notes": ["With 2% less and more volume (steps of 0.02 in ln V), and the shape and atoms relaxed, the pressure changes by +0.23 and −0.19 GPa, which is a bulk modulus of 10.7 GPa. Each 1% of volume changes a by 0.49%, b by 0.45% and c by 0.08%, and the angles too.", "The r²SCAN+rVV10 gap changes by −15 meV when squeezed and by +14 meV when stretched, so dE/d ln V is 0.71 eV and dE/dP is −67.0 meV per GPa.", "The least direct gap changes by −14 meV when squeezed and by +11 meV when stretched, so its dE/d ln V is 0.62 eV and its dE/dP is −58.2 meV per GPa.", "A slope of under 1 eV in the volume is within the method's error, so even its sign is unsure.", "The remaining notes are on the crystal's structure and ground state.", "Its volume ends 7% smaller than in the measured structure from which it began. The calculation leaves out thermal and zero-point expansion."]}, "run_times": {"this_property": ["r²SCAN+rVV10 relaxation in a fixed cell, 9 runs (56 atoms, 60 k-points): from 33 s (1 step) to 2.8 min (9 steps) on 16 vCPUs (Intel Xeon), summing to 15 min.", "r²SCAN+rVV10 single point with band energies, 3 runs (56 atoms, 20 k-points, bands at 44 k-points): 33 to 42 s each on 16 vCPUs (Intel Xeon), summing to 1.8 min.", "Together these used 4.5 vCPU-hours."]}}